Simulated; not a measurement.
{"formula": "LuNbO4", "space_group": "C2/c", "property": "infrared spectrum", "method": {"name": "r²SCAN, from the harmonic vibrations at Γ and the Born charges", "program": "dft", "known_error": "In our tests of r²SCAN on 200 measured infrared and Raman lines of 41 crystals, half of the frequencies were within 1.6% and nine in ten within 7%, soft ones worst, but no intensity was compared with a measurement."}, "notes": ["By symmetry, the optical modes are 8Ag + 10Bg, seen in Raman spectra alone; and 7Au + 8Bu, seen in infrared spectra alone.", "The lines are at their harmonic, transverse frequencies. Stability away from Γ wasn't calculated. Only some are described one by one, mostly the strongest. Intensities are areas, averaged over directions and for a mole of the formula as it's written. A relative one has the largest as 100, and is null where symmetry forbids the line. Brackets give the direction of the field that is absorbed. Only the main shares of the kinetic energy are given. A line with no motion named may still stretch bonds.", "The remaining notes are on the crystal's structure and ground state.", "In a wide-gap oxide of Ti, V, Nb, Ta, Mo or W, the gap in r²SCAN is typically 0 to 15% below the measured edge of absorption, by our tests."], "caution": "Some of these results are doubtful; see the notes after them.", "structure": {"cell": {"a": 7.015, "b": 10.833, "c": 5.054, "beta": 132.18}, "sites": [["Lu", "4e", 0, 0.1282, 0.25], ["Nb", "4e", 0, 0.6098, 0.25], ["O", "8f", 0.1652, 0.2881, 0.6631], ["O", "8f", 0.2498, 0.0324, 0.7931]], "relaxed_in": "r²SCAN", "starting_structure": "a calculated one from the Materials Project"}, "values": {"infrared_active_lines": 15, "strongest_line_cm-1": 584, "its_intensity_km_per_mol": 1517, "total_intensity_km_per_mol": 6394, "highest_polar_longitudinal_frequency_cm-1": 842, "lines": [{"frequency_cm-1": 114, "symmetry": "Bg", "relative_intensity": null, "raman_active": true, "kinetic_energy": "Lu 87%"}, {"frequency_cm-1": 153, "symmetry": "Bu (⊥ b)", "relative_intensity": 41, "raman_active": false, "kinetic_energy": "O 88%", "motion": "bends NbO₄ groups"}, {"frequency_cm-1": 236, "symmetry": "Au (∥ b)", "relative_intensity": 30, "raman_active": false, "kinetic_energy": "O 90%", "motion": "bends NbO₄ groups"}, {"frequency_cm-1": 341, "symmetry": "Bu (⊥ b)", "relative_intensity": 22, "raman_active": false, "kinetic_energy": "O 96%", "motion": "turns NbO₄ groups"}, {"frequency_cm-1": 383, "symmetry": "Bu (⊥ b)", "relative_intensity": 19, "raman_active": false, "kinetic_energy": "O 95%", "motion": "turns NbO₄ groups"}, {"frequency_cm-1": 452, "symmetry": "Au (∥ b)", "relative_intensity": 31, "raman_active": false, "kinetic_energy": "O 91%", "motion": "bends NbO₄ groups"}, {"frequency_cm-1": 584, "symmetry": "Bu (⊥ b)", "relative_intensity": 100, "raman_active": false, "kinetic_energy": "O 75%, Nb 24%", "motion": "stretches Nb–O antisymmetrically"}, {"frequency_cm-1": 633, "symmetry": "Au (∥ b)", "relative_intensity": 49, "raman_active": false, "kinetic_energy": "O 92%", "motion": "stretches Nb–O antisymmetrically"}, {"frequency_cm-1": 659, "symmetry": "Bu (⊥ b)", "relative_intensity": 93, "raman_active": false, "kinetic_energy": "O 82%, Nb 18%", "motion": "stretches Nb–O antisymmetrically"}, {"frequency_cm-1": 812, "symmetry": "Ag", "relative_intensity": null, "raman_active": true, "kinetic_energy": "O 96%", "motion": "stretches Nb–O"}], "all_absorbing_lines_cm-1": [144, 153, 163, 182, 192, 236, 285, 341, 383, 452, 547, 584, 633, 659, 790], "their_relative_intensities": [1, 41, 14, 5, 7, 30, 1, 22, 19, 31, 4, 100, 49, 93, 5]}, "ground_state": {"method": "r²SCAN", "program": "dft", "energy_above_hull_meV_per_atom": 0, "magnetic_order": "none"}, "notes_on_the_results": {"notes": ["The second strongest line, at 659 cm⁻¹, is 93% as strong as the strongest, so a small error could make them change places.", "The Born charges, as means over directions and each element's atoms, are 4.22 for Lu, 5.53 for Nb and −2.44 for O."]}, "run_times": {"this_property": ["r²SCAN DFPT Γ-point phonons, permittivity and Born charges with their ground state (12 atoms, 75 k-points, 144-point k-mesh for the field's response in a reduced basis): 5.7 min on 16 vCPUs (AMD EPYC)."]}}